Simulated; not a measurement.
{"formula": "Ba2PdAl3", "space_group": "P6_3/mmc", "property": "electric field gradients and quadrupole couplings", "method": {"name": "r²SCAN", "program": "our DFT code", "known_error": "In our tests on 74 crystals, 83 quadrupole couplings of various elements lay typically 10% from the measured ones, and within 25% four times in five, though small ones can be far off."}, "notes": ["The gradients are for atoms at rest. Vzz is the tensor's principal value of largest size. A coupling is the size of eQVzz/h, for the isotope's tabulated quadrupole moment Q (Stone, IAEA, INDC(NDS)-0833, 2021).", "The gradient at Pd is what is left of large parts that cancel. In our repeats of gradients over 0.3 × 10²¹ V/m² that passed our other checks, our DFT code's and VASP's sizes differed by over a quarter at 3 of 36 sites of Pd and 12 of 55 of Pt."], "caution": "Some of these results are doubtful; see the notes after them.", "values": {"sites": {"Ba": {"Vzz_1e21_V_per_m2": 5.23, "asymmetry": 0.0, "isotope": "137Ba", "quadrupole_coupling_size_MHz": 29.9, "highest_NQR_line_MHz": 14.9}, "Pd": {"Vzz_1e21_V_per_m2": -5.2, "asymmetry": 0.0, "isotope": "105Pd", "quadrupole_coupling_size_MHz": 82.9, "highest_NQR_line_MHz": 24.9}, "Al": {"Vzz_1e21_V_per_m2": -1.16, "asymmetry": 0.4, "Vzz_axis": "along c", "isotope": "27Al", "quadrupole_coupling_size_MHz": 4.11, "highest_NQR_line_MHz": 1.2}}}, "structure": {"cell": {"a": 6.289, "c": 8.943}, "sites": [["Ba", "4f", "1/3", "2/3", 0.0483], ["Pd", "2a", 0, 0, 0], ["Al", "6h", 0.8585, 0.717, 0.25]], "relaxed_in": "r²SCAN", "starting_structure": "a calculated one from the Alexandria database"}, "ground_state": {"method": "r²SCAN", "program": "our DFT code", "energy_above_hull_meV_per_atom": 104, "magnetic_order": "none"}, "notes_on_the_results": {"notes": ["At Al, a coarser mesh of k-points changes the gradient by 5%.", "By Löwdin's projections, Al's p orbital along the axis of Vzz holds 0.76 electrons, and the two across it 0.67 each on average. These counts move charge from anions to cations, so they compare only between sites with like neighbours, and to about 0.03 electron. In our tests an imbalance of under 0.2 electron followed the gradient poorly.", "At Ba and Pd, a coarser mesh of k-points may change the gradient by up to a quarter, or by 0.04 × 10²¹ V/m² where it is small."]}, "run_times": {"this_property": ["Our DFT code, r²SCAN single point with electric field gradients (12 atoms, 700 k-points): 7 s on 16 vCPUs (AMD EPYC).", "Our DFT code, r²SCAN single point with electric field gradients (12 atoms, 384 k-points): 17 s on 4 vCPUs (Intel Xeon).", "Our DFT code, r²SCAN single point (12 atoms, 384 k-points): 25 s on 4 vCPUs (AMD EPYC).", "Together these used 4.7 vCPU-minutes."]}}